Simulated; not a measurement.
{"formula": "Bi2Sn3S8", "space_group": "C2/m", "property": "Mössbauer parameters", "of": {"nucleus": "119Sn"}, "method": {"name": "r²SCAN+rVV10", "program": "dft", "known_error": "In our tests its isomer shifts missed 27 measured ones by 0.12 mm/s on average, and its splittings were typically a quarter off, and too large for tin(II)."}, "notes": ["The parameters are for atoms at rest. Velocities are for the γ ray of 23.87 keV. The splitting has the sign of eQVzz, for the excited level's tabulated quadrupole moment Q of −132 mb (Stone, IAEA, INDC(NDS)-0833, 2021). A site's number counts its element's sites in the structure's order.", "The isomer shift is against CaSnO₃ or SnO₂, from the density at the nucleus by a straight line that is fitted to the measured shifts of 27 sites. How well it ranks similar crystals hasn't been tested.", "Spin–orbit coupling is left out, which can move the gradients at and beside Bi and Sn. In our tests it moved some heavy elements' by next to nothing, and Bi's in Bi₂Se₃ by over half.", "The remaining notes are on the crystal's structure and ground state.", "Without spin–orbit coupling, the gap in r²SCAN+rVV10 of a compound of Pb, Bi or Po can be far wider than the real one, as it is in PbTe and Bi₂Te₃."], "structure": {"cell": {"a": 14.189, "b": 7.396, "c": 6.879, "beta": 109.14}, "sites": [["Bi", "4i", 0.2465, 0, 0.8342], ["Sn", "2a", 0, 0, 0], ["Sn", "4h", 0, 0.2629, 0.5], ["S", "4i", 0.1079, 0, 0.4242], ["S", "4i", 0.3973, 0, 0.593], ["S", "8j", 0.1205, 0.2501, 0.8791]], "relaxed_in": "r²SCAN+rVV10", "starting_structure": "a calculated one from the Alexandria database"}, "values": {"sites": {"Sn1": {"isomer_shift_mm_per_s": 3.86, "quadrupole_splitting_mm_per_s": 0.35, "Vzz_1e21_V_per_m2": -4.09, "asymmetry": 0.5, "Vzz_axis": "at 67° to its shortest bond (to S)"}, "Sn2": {"isomer_shift_mm_per_s": 1.14, "quadrupole_splitting_mm_per_s": -0.52, "Vzz_1e21_V_per_m2": 6.26, "asymmetry": 0.07, "Vzz_axis": "towards a neighbouring S"}}, "mean_isomer_shift_mm_per_s": 2.05}, "ground_state": {"method": "r²SCAN+rVV10", "program": "dft", "energy_above_hull_meV_per_atom": 114, "magnetic_order": "none"}, "notes_on_the_results": {"notes": ["By Löwdin's projections, Sn1's valence shell holds 1.87 s and 1.62 p electrons, of which the p orbital along the axis of Vzz holds 0.57 electrons, and the two across it 0.52 each on average; Sn2's valence shell holds 1.17 s and 1.97 p electrons, of which the p orbital along the axis of Vzz holds 0.65 electrons, and the two across it 0.66 each on average. These counts move charge from anions to cations, so they compare only between sites with like neighbours, and to about 0.03 electron. In our tests an imbalance of under 0.2 electron followed the gradient poorly. In a few test crystals an s electron was worth about +3.6 mm/s of shift, and a p electron −0.4."]}, "run_times": {"this_property": ["r²SCAN+rVV10 single point with electric field gradients (13 atoms, 120 k-points): 11 s on 16 vCPUs (AMD EPYC).", "r²SCAN+rVV10 single point (13 atoms, 120 k-points): 15 s on 16 vCPUs (AMD EPYC).", "Together these used 6.9 vCPU-minutes."]}}